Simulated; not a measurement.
{"film": "amorphous In₂O₃", "defect": "one added H", "method": "Plane-wave PAW DFT in VASP 6.6.1, with the potentials In_d, Ga_d_GW, Zn, O and H, at 450 eV, in a periodic amorphous cell of about 72 metal atoms, made self-consistent at the one k-point (¼, ¼, ¼). Each run begins with a rough one in PBEsol, which in a charged cell gives a BRMIX warning, as it starts from neutral atoms. Every run is a single point at a structure that r²SCAN relaxed in our DFT code, in a cell that a learned potential had quenched. A defect's structure is a minimum from a search about one site. It needn't be the lowest there, nor its charge the stable one. The cell has one defect for about 100 O, and a uniform background cancels any charge. Its O are matched to the perfect film's by the least movement, which also names any vacant site, and a distance from the defect is from the nearest of that site and its H. r²SCAN and LAK are meta-GGAs, and HSE06 is a screened hybrid. A shift is a core electron's binding energy, as XPS sees it, less its element's mean in the perfect cell. An initial-state shift has no hole, and is that of the depth of r²SCAN's 1s level, for the metals too. A shift with the hole comes from the cost in total energy of taking an electron from one atom's O 1s, In 3d, Ga 2p or Zn 2p shell and out of the cell, while the valence electrons relax, without spin, and the atoms and the other core electrons are held. That cost less the 1s level's depth is set against its mean over eight O, or two atoms of that metal, drawn at random from the perfect cell, and the difference is added to the initial-state shift. A defect's cell is aligned with the perfect one on the levels of the half of the atoms that lie furthest from the defect. The atoms described are any hydroxyl's O, the nearest metal to any H on metal and, where electrons are trapped, the nearby metal or pair of metals whose spheres gain most s electrons in r²SCAN. Beside an H, those must also match the metals that hold the electrons in our DFT code. If that leaves no O or no metal, the most changed one is added, which is that within 4 Å whose 1s level the defect moves most, up or down. In, Ga and Zn count as bonded to O within 2.65, 2.35 and 2.5 Å, and to H within 2.45, 2.2 and 2.25, and H to O within 1.3.", "film's_making": "The film is modelled by 7 cubic, periodic and stoichiometric cells of 180 atoms, with no surface and no hydrogen of their own. A learned potential cooled each from a melt, at 30 K/ps from 1,900 to 700 K, at no pressure. Most compositions were cooled more slowly, but those like this one then tend to crystallise. 5 more of this film's cells were dropped for beginning to crystallise. r²SCAN relaxed the cells to zero pressure, though a cube keeps a shear stress of about 1 GPa, and aged them: it put a vacancy (neutral, and +2) or a proton at each O, or a hydride beside each metal atom, relaxed, undid that and relaxed again, and kept any form that was over 0.04 eV lower with no O–O or metal–metal bond. A wider search can still find lower ones. A sputtered or ALD film isn't made so, and its structure may differ.", "known_errors": "An initial-state shift can have the wrong sign beside a defect: in our first 450 or so defects, r²SCAN's hole added 0.4 to 1.0 eV at a hydroxyl, and took 0.3 to 1.0 eV from a metal with trapped electrons, 0.2 ± 0.1 from a hydride's metal and 0.1 ± 0.2 from an O beside a vacancy. Beside a charged defect that was alone, with no free carriers, the shifts would be roughly 0.2 eV higher for each positive charge and lower for each negative one, which can be 100% of them, and that isn't added. The few drawn atoms leave the zero of the shifts with a hole unsure by about 0.04 eV, or 8% of a shift of 0.5 eV. In five defects' cells, a cutoff of 600 eV or four k-points moved r²SCAN's shifts by at most 0.01 eV, or 2% of their mean size. Between gases, such shifts were within about 5% of those of PySCF with all electrons, though each metal had only two or three gases. No larger cell was tried, and no second code has repeated a film.", "lab_check": "Against hydroxyls' measured O 1s shifts in eight crystalline hydroxides and oxyhydroxides, r²SCAN's were 14% (0.16 eV) off on average, mostly too small, which passes our bar of 25%. LAK's and HSE06's were 12% off. In amorphous InGaZnO₄, ZnGa₂O₄ and ZnAl₂O₄, seven separations of O 1s from a metal's line, less the same in that metal's own oxide, were 92% (0.23 eV) off in r²SCAN, which misses that bar, though the sources themselves scatter by 0.1 to 0.3 eV. The shifts of metal–metal bonds in GaSe and InSe had the right sign and were 33% too small, but are too few for a test. No shift at a vacancy or a hydride was checked.", "series": "XPS shifts: added H atoms in amorphous In₂O₃", "cell": {"name": "cell 4, site 143", "atoms_with_no_defect": "In72 O108", "side_Å": 13.44, "film's_density_g/cm³": 6.77}, "charge": "−1", "hydrogen_is": "a hydroxyl", "atoms_within_4_Å_of_the_defect_or_described_below,_by_their_numbers_in_this_cell,_xyz_in_Å": "H 180: 0.00 0.00 0.00; O 143: 0.51 -0.62 -0.55; O 162: -1.31 1.69 0.55; In 67: -2.25 -0.28 1.25; O 144: 1.65 0.77 1.85; In 32: 2.64 -0.15 0.22; In 24: -0.39 -0.33 -2.66; O 129: -0.77 -1.57 2.08; In 31: 0.55 2.43 1.36; In 29: 0.21 -2.78 0.65; O 74: -2.25 0.67 -2.02; O 179: 2.29 -2.12 1.00; In 60: -1.44 2.57 -1.45; O 112: 0.40 3.29 -0.67; O 81: 2.77 1.11 -1.66; O 157: 0.04 1.70 -2.99; O 85: -1.10 -2.26 -2.39; O 84: -1.67 0.96 3.01; In 33: -0.11 -0.44 3.72; O 161: 1.38 -1.22 -3.43; In 27: 1.66 2.72 -2.37; In 57: -2.98 -2.32 -1.31", "about_this_form": ["In r²SCAN this form's highest filled level lies over the conduction edge or within 0.3 eV of it, so in a larger cell the band may take its electrons.", "Its H is bonded as at charge +1, and metals nearby trap the two further electrons. Except in Ga-rich films with no In, such forms nearly always lie over their site's form at +1 in HSE06, even with the Fermi level at the conduction edge."], "atoms": [{"line": "O 1s of atom 143", "is": "a hydroxyl's O", "neighbours_(and_how_many_O_each_metal_has)": "In at 2.31 Å (6 O), In at 2.32 Å (6 O), In at 2.49 Å (6 O); H at 0.970 Å", "from_the_defect_Å": 0.97, "in_the_perfect_film": "In at 2.23 Å (6 O), In at 2.24 Å (6 O), In at 2.25 Å (6 O)", "moved_from_there_Å": 0.4, "initial-state_shift_in_r²SCAN_eV": 0.73, "of_which_the_change_from_the_perfect_film_eV": 0.96, "shift_with_the_hole_eV": {"r²SCAN": 1.34, "LAK": 1.51, "HSE06": 1.3}}, {"line": "In 3d of atom 67", "is": "a metal with a share of the trapped electrons", "neighbours": "O at 2.12, 2.17, 2.23 and 2.30 Å; nearest metal In at 3.02 Å", "from_the_defect_Å": 2.59, "in_the_perfect_film": "O at 2.06, 2.08, 2.11, 2.25 and 2.28 Å; nearest metal In at 3.19 Å", "moved_from_there_Å": 0.58, "s_electrons_gained_in_r²SCAN": 0.13, "initial-state_shift_in_r²SCAN_eV": 0.33, "of_which_the_change_from_the_perfect_film_eV": 0.27, "shift_with_the_hole_eV": {"r²SCAN": -0.47, "LAK": -0.51, "HSE06": -0.55}}], "other_atoms_within_4_Å": {"columns": "the atom (and its neighbours), its distance from the defect in Å, its initial-state shift in r²SCAN, and the change in that from the perfect film, in eV", "rows": ["O 162 (In4) 2.21 0.00 -0.49", "O 144 (In3) 2.59 0.32 0.27", "In 32 (6 O) 2.66 0.30 0.26", "In 24 (6 O) 2.71 -0.49 -0.24", "O 129 (In3, was In4) 2.72 0.06 0.13", "In 31 (5 O) 2.84 0.37 0.06", "In 29 (6 O) 2.86 0.38 0.17", "O 74 (In4) 3.10 -0.31 -0.07", "O 179 (In4) 3.28 0.04 0.22", "In 60 (6 O, was 5 O) 3.29 -0.16 -0.21", "O 112 (In4) 3.38 0.41 0.05", "O 81 (In4) 3.41 0.21 0.00", "O 157 (In4) 3.45 0.13 -0.40", "O 85 (In3) 3.47 -0.69 0.07", "O 84 (In4) 3.58 -0.34 0.13", "In 33 (5 O, was 6 O) 3.74 0.24 0.13", "O 161 (In3) 3.89 -0.60 -0.07", "In 27 (5 O) 3.97 0.25 -0.01", "In 57 (5 O, was 6 O) 4.00 0.37 0.45"]}, "initial-state_shifts_in_r²SCAN_of_the_cell's_107_O_other_than_a_hydroxyl's": {"mean_change_from_the_perfect_film_of_the_11_within_4_Å_eV": -0.01, "greatest_eV": {"here": 0.73, "at_the_same_sites_in_the_perfect_film": 0.6}, "number_over_+0.8_eV": {"here": 0, "at_the_same_sites_in_the_perfect_film": 0}}, "rough_addition_to_the_shifts_beside_the_defect_if_it_were_alone,_with_no_background_or_free_carriers,_as_a_point_charge_in_the_film's_calculated_static_permittivity_eV": -0.16, "mean_seconds_for_one_hole_on_16_vCPUs,_with_the_last_two_starting_from_r²SCAN's_orbitals": {"the start in PBEsol": 208, "r²SCAN": 362, "LAK": 473, "HSE06": 2045}, "run_times": ["r²SCAN ground state, with core levels and field gradients, in VASP, 2 runs (180 to 181 atoms): 605 to 721 s each on 16 vCPUs (AMD EPYC).", "single points with a core hole in r²SCAN, then LAK, then HSE06, in VASP, 2 runs (181 atoms): 2,906 to 3,273 s each on 16 vCPUs (Intel Xeon).", "LAK ground state, with core levels and field gradients, in VASP (181 atoms): 774 s on 16 vCPUs (Intel Xeon).", "HSE06 ground state, with core levels and field gradients, in VASP (181 atoms): 2,903 s on 16 vCPUs (AMD EPYC)."]}